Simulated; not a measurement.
{"formula": "V3NiRu4", "space_group": "I4/mmm", "property": "electric field gradients and quadrupole couplings", "method": {"name": "r²SCAN", "program": "our DFT code", "known_error": "In our tests on 74 crystals, none a known magnet or with a U, 83 quadrupole couplings lay typically 10% from the measured ones, but small ones can be far off, and in four salts with nearly degenerate d orbitals Fe's Mössbauer splittings were mostly 1.6 to 3 times too large."}, "notes": ["The gradients are for atoms at rest. Vzz is the tensor's principal value of largest size. A coupling is the size of eQVzz/h, for the isotope's tabulated quadrupole moment Q (Stone, IAEA, INDC(NDS)-0833, 2021). A site's number counts its element's sites in the structure's order.", "The gradient at Ni is less sure than the known error says. In our repeats of gradients over 0.3 × 10²¹ V/m² that passed our other checks, our DFT code's and VASP's sizes differed by over a quarter at 17 of 48 sites of Ni and 12 of 44 of Ir, against 4% of all others.", "The gradients are those of the magnetic state, whose order, uneven filling of the orbitals or slight distortion can give a site a gradient or an asymmetry that the structure's symmetry forbids. Where it makes a site's atoms differ, the largest is given. An NQR line leaves out the hyperfine field of that order, which would split it.", "The remaining notes are on the crystal's structure and ground state.", "r²SCAN can give a metal moments that are too large, or that the real one lacks, and can choose the wrong order."], "caution": "Some of these results are doubtful; see the notes after them.", "values": {"sites": {"V1": {"Vzz_1e21_V_per_m2": -1.57, "asymmetry": 0.0, "Vzz_axis": "along c", "isotope": "51V", "quadrupole_coupling_size_MHz": 1.97, "highest_NQR_line_MHz": 0.423}, "V2": {"Vzz_1e21_V_per_m2": 1.06, "asymmetry": 0.0, "Vzz_axis": "along c", "isotope": "51V", "quadrupole_coupling_size_MHz": 1.34, "highest_NQR_line_MHz": 0.287}, "Ni": {"Vzz_1e21_V_per_m2": -1.71, "asymmetry": 0.0, "isotope": "61Ni", "quadrupole_coupling_size_MHz": 6.69, "highest_NQR_line_MHz": 3.35}, "Ru": {"Vzz_1e21_V_per_m2": 2.84, "asymmetry": 0.41, "isotope": "101Ru", "quadrupole_coupling_size_MHz": 31.6, "highest_NQR_line_MHz": 9.19}}}, "structure": {"cell": {"a": 4.214, "c": 11.769}, "sites": [["V", "2a", 0, 0, 0], ["V", "4e", 0, 0, 0.2608], ["Ni", "2b", 0, 0, 0.5], ["Ru", "8g", 0, 0.5, 0.1286]], "relaxed_in": "r²SCAN", "starting_structure": "a calculated one from the Alexandria database"}, "ground_state": {"method": "r²SCAN", "program": "our DFT code", "energy_above_hull_meV_per_atom": 30, "magnetic_order": "ferromagnetic"}, "notes_on_the_results": {"notes": ["By Löwdin's projections, V1's d orbitals hold 3.81 electrons, and dxy + dx²−y² − (dxz + dyz)/2 − dz² is −0.11, with z along the axis of Vzz; V2's d orbitals hold 3.81 electrons, and dxy + dx²−y² − (dxz + dyz)/2 − dz² is +0.07, with z along the axis of Vzz. These counts move charge from anions to cations, so they compare only between sites with like neighbours, and to about 0.03 electron. A positive imbalance makes Vzz more positive, but uneven p orbitals, which aren't counted, often outweigh it.", "At Ni and Ru, a coarser mesh of k-points may change the gradient by up to a quarter, or by 0.04 × 10²¹ V/m² where it is small."]}, "run_times": {"this_property": ["Our DFT code, r²SCAN single point with electric field gradients, 2 runs (8 atoms, spin-polarised): 40 s (1,944 k-points) and 87 s (4,000 k-points) on 16 vCPUs (AMD EPYC).", "Our DFT code, r²SCAN single point (8 atoms, 864 k-points, spin-polarised): 97 s on 4 vCPUs (AMD EPYC).", "Together these used 40 vCPU-minutes."]}}